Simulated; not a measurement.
{"property": "adsorption energy", "adsorbate": "MgCp2", "adsorbate_name": "bis(cyclopentadienyl)magnesium", "adsorbate_formula": "C10H10Mg", "surface": "bare monoclinic HfO₂(001)", "series": ["Adsorption of the compounds MCp2 on bare monoclinic HfO₂(001), changing the central atom M", "Adsorption of MgCp2 on monoclinic HfO₂(001), changing how the surface is ended"], "definition": "The energy of the slab with one adsorbate, less those of the relaxed clean slab and the free adsorbate, so that a negative one means binding. It has no zero-point, thermal or spin–orbit term.", "method": "Plane-wave PAW DFT, with a dipole correction and Gaussian smearing of 0.01 eV, extrapolated to none. r²SCAN+rVV10 relaxed the slabs at a cutoff of 570 eV with the Γ point. rev-vdW-DF2, RPBE-D3, HSE06-D3 and ωB97M-V are self-consistent single points on those structures, at 510 eV (570 for ωB97M-V). D3 is the dftd3 library's, with zero damping for RPBE and Becke–Johnson damping for HSE06. The free adsorbate is in a box, at Γ, relaxed from a conformer that the learned potential OrbMol chose. The DFT code's cutoffs are the middle of a smooth edge, and its single points have its search for lower electronic states. The slab's runs have no spin, and that with the adsorbate was tested for a magnetic state.", "slab": "The slab was cut from the bulk crystal, with 4 trilayers, of which the lowest is held. Its back is bare and relaxed. Its cell has 64 O and 32 Hf, and one adsorbate on one side, which is 0.95 per nm².", "search": "The learned potential PET-MAD with D3 and another learned potential proposed poses from 240 starts and 48 further moves. DFT took a few steps in 10 trials, and went on to relax 1. The search was for the whole molecule, and didn't look for its reactions, whose products may lie much lower. Starts were put in contact, so a barrier may lie between the gas and a structure here.", "known_errors": "Against 25 measured energies of small molecules on bare MgO, TiO₂ and ZnO, r²SCAN+rVV10 passed our check. It missed them by 0.12 eV on average (20% of their mean), always binding too strongly, and changes between like cases by 0.08 eV (23%). The other methods' errors in the energies were 9% in rev-vdW-DF2, 17% in RPBE-D3, 24% in HSE06-D3 and 19% in ωB97M-V. None of those adsorbates had Mg, so this case counts as unchecked. In 76 adsorptions of molecules on silicon and, less often, its oxide and nitride, mostly weak ones, the mean differences from our values corrected to CCSD(T) were 8% (0.05 eV) for r²SCAN+rVV10, 10% for rev-vdW-DF2, 12% for ωB97M-V, 15% for RPBE-D3 and 17% for HSE06-D3. In 70 random cases, two searches that were at least as thorough as this one differed by over 0.05 eV in five (by up to 1.2 eV, or about 50%), and in a sixth only one of them found a minimum with the molecule whole. So a lower structure is missed in a few per cent or more. In 25 cases, 1.3 to 2 times the area moved the energy by 0.02 eV on average (1%), and 0.19 at most. In 27 cases on nine crystalline faces, a slab half as thick again moved it by 0.01 eV on average (1%) and 0.08 at most, but on rutile TiO₂(110) the thickness moved it by up to 0.3 eV (12%).", "notes": ["A ligand has slipped or loosened, so that 5 of the molecule's 10 Mg–C bonds are still near a normal length.", "The energies here count from a higher, metastable form."], "doubts": ["Some of these results are doubtful; see the notes after them."], "adsorption_energy_eV": {"r²SCAN+rVV10": -2.98, "rev-vdW-DF2": -2.48, "RPBE-D3": -2.28, "HSE06-D3": -3.21, "ωB97M-V": -3.04}, "agreement": "The 5 functionals agree on the sign. They span 0.93 eV, or 31% of r²SCAN+rVV10's value.", "in_r²SCAN+rVV10": {"geometry": {"about": "A bond here is a distance within 0.4 Å of the sum of two covalent radii, or 0.3 Å with H.", "binding": "2 of its C are each bonded to 1 Hf of the surface; its Mg is bonded to 2 O of the surface. Within the adsorbate 3 Mg–C bonds opened. Within the slab 1 Hf–O bond opened and 1 Hf–O bond formed.", "bonds_to_the_surface": {"adsorbate C (which had bonds to 2 C, 1 H and 1 Mg) to surface Hf (which had bonds to 5 O)": {"ang": [2.42, 2.68], "bond_index_ICOBI": [0.35, 0.24]}, "adsorbate Mg (which had bonds to 10 C) to surface O (which had bonds to 2 Hf)": {"ang": [2.0, 2.01], "bond_index_ICOBI": [0.15, 0.14]}}, "height_of_its_lowest_C_over_the_outermost_O_ang": 1.41, "its_most_changed_bonds_free_and_adsorbed_ang": {"Mg–C": [[2.322, 3.808], [2.322, 3.548], [2.322, 3.163], [2.322, 2.658]], "C–C": [[1.418, 1.383], [1.418, 1.394], [1.418, 1.398], [1.418, 1.4]], "C–H": [[1.08, 1.097], [1.08, 1.085], [1.08, 1.084], [1.08, 1.078]]}, "largest_move_in_the_slab_but_for_H_ang": {"O": 1.94}, "shortest_distance_to_its_periodic_images_ang": 2.5}, "parts_of_the_energy_eV": {"straining_the_slab": 1.19, "straining_the_adsorbate": 2.26, "between_its_periodic_images_without_the_slab": -0.05, "joining_the_two_in_those_shapes": -6.38}, "rVV10's_term_within_the_whole_eV": -0.74, "bader_charges_e": {"net_on_the_adsorbate's_atoms": 0.29, "at_its_closest_bonds_before_and_after": {"adsorbate Mg (which had bonds to 10 C)": [1.71, 1.73], "surface O (which had bonds to 2 Hf)": [-1.3, -1.41], "adsorbate C (which had bonds to 2 C, 1 H and 1 Mg)": [-0.2, -0.36], "surface Hf (which had bonds to 5 O)": [2.65, 2.58]}}, "dipole_of_the_free_adsorbate_debye": 0.0, "shift_of_the_vacuum_level_on_adsorption_eV": -0.21, "structure": {"about": "In Å, from the slab's nearest atom, with z along the outward normal.", "cell_ang": [[10.179, 0.0, 0.0], [0.0, 10.368, 0.0], [0.0, 0.0, 31.0]], "adsorbate": ["Mg -0.31 -1.30 1.48", "C 1.68 0.01 2.39", "C 2.25 -1.05 1.62", "C 1.87 -2.28 2.25", "C 1.04 -1.98 3.33", "C 0.93 -0.56 3.42", "H 1.80 1.06 2.18", "H 3.11 -0.92 0.98", "H 2.17 -3.27 1.92", "H 0.59 -2.70 4.00", "H 0.38 -0.01 4.18", "C -3.44 -1.16 1.91", "C -3.97 -2.31 1.24", "C -3.15 -3.42 1.58", "C -2.14 -2.99 2.41", "C -2.30 -1.58 2.62", "H -3.91 -0.19 1.98", "H -5.05 -2.39 1.03", "H -3.34 -4.44 1.27", "H -1.36 -3.61 2.83", "H -1.78 -0.98 3.35"], "nearest_atoms_of_the_slab": ["O 0.00 0.00 0.00", "O -0.21 -2.61 -0.04", "O -4.92 -5.45 -0.11", "O 3.10 -2.70 -0.57", "O 5.01 0.10 -0.04", "Hf -4.02 -1.17 -0.89", "Hf 1.40 -1.54 -0.87", "O 2.53 -0.02 -1.67", "Hf -5.93 -4.12 -1.30", "O 2.91 2.56 -0.22", "O -2.34 -5.12 -1.55", "Hf -3.60 -6.56 -1.03", "O -4.39 -2.87 -2.04", "Hf 3.98 1.29 -1.24", "O 0.36 -5.54 -0.07", "Hf -1.04 1.17 -1.19", "Hf -0.53 -4.17 -1.23", "O -2.55 -0.12 -1.62"]}}, "orbital_levels_from_the_vacuum_eV": {"about": "A thin slab's edges differ from a thick crystal's, and may be those of either face. An empty level within 1.2 eV of the vacuum is left out.", "r²SCAN+rVV10": {"clean_slab_over_the_whole_zone": {"highest_filled": -7.39, "lowest_empty": -3.16}, "free_adsorbate": {"highest_filled": -5.53}, "with_the_adsorbate_on_the_mesh": {"highest_filled": -5.7, "lowest_empty": -2.94, "shares_of_those_on_the_adsorbate": [0.92, 0.0]}}, "HSE06": {"clean_slab_over_the_whole_zone": {"highest_filled": -8.09, "lowest_empty": -2.76}, "free_adsorbate": {"highest_filled": -5.96}, "with_the_adsorbate_on_the_mesh": {"highest_filled": -6.13, "lowest_empty": -2.6, "shares_of_those_on_the_adsorbate": [0.93, 0.0]}}}, "notes_on_the_results": {"doubts": ["It counts as whole, but has 3 Mg–C bonds stretched by over 18%, and so has gone part of the way to a reaction."]}, "runs_below": "They are those on the slab with its adsorbate, and any that ran out of memory. The references' had like inputs, and are left out with their warnings. The first steps were stopped after six on purpose, which the DFT code can call a failure.", "run_times": ["relaxations with a learned potential, and not DFT (117 atoms): 21 s on one shared H100.", "search for poses with the learned potential PET-MAD-S 1.6.0 and D3 (117 atoms): 1,354 s on 16 vCPUs (Intel Xeon).", "r²SCAN+rVV10 first steps from several poses in the DFT code, 3 runs (117 atoms): 205 to 815 s each on 8 vCPUs (AMD EPYC, Intel Xeon).", "r²SCAN+rVV10 relaxation (117 atoms): 232 s on 8 vCPUs (Intel Xeon).", "r²SCAN+rVV10 single point (117 atoms): 710 s on 8 vCPUs (Intel Xeon).", "rev-vdW-DF2 and RPBE single points (117 atoms): 46 s on 8 vCPUs (AMD EPYC).", "HSE06 single point (117 atoms): 525 s on 8 vCPUs (AMD EPYC).", "run in the DFT code that needed more memory: 749 s on 8 vCPUs (AMD EPYC).", "ωB97M-V single point (117 atoms): 1,960 s on 16 vCPUs (Intel Xeon)."]}